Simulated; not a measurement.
{"formula": "Ti4IrC2", "space_group": "Cmcm", "property": "optical response and colour of a metal", "method": {"name": "r²SCAN", "program": "dft", "known_error": "In our tests on 21 metals, its reflectance near 633 nm missed the measured one by 4 percentage points in the median, but by 19 to 28 in copper, TiN and AuAl₂, and in an earlier test by 38 in VN."}, "notes": ["The spectrum is that of independent particles, without local fields or spin–orbit coupling. The free electrons' damping isn't calculated, but taken as 0.1 eV. The transitions between bands are smeared by 0.1 eV, and their lifetimes, which would smooth peaks and dips, are left out.", "A reflectance is a flat surface's at normal incidence, and the colour is that of its mirror reflection in daylight. They and ε are means over polarisations. The film is free-standing and has that mean ε, and the sunlight is AM1.5G. The sphere is far smaller than the wavelength, and a value for a range is a mean over photon energy.", "The lowest plasmon is taken as the first energy at which ε₁ rises through zero with an ε₂ under 2, or under 5 if that zero is sharp. The strongest peak of energy loss can lie far higher. Over 8 eV ε₁ often grazes zero, so the plasmon can be many eV wide, and another zero could have counted. Its energy hasn't been tested against measurement."], "structure": {"cell": {"a": 3.072, "b": 10.494, "c": 11.222}, "sites": [["Ti", "4a", 0, 0, 0], ["Ti", "4c", 0, 0.4233, 0.25], ["Ti", "8f", 0, 0.2665, 0.6048], ["Ir", "4c", 0, 0.1096, 0.25], ["C", "8f", 0, 0.3658, 0.0594]], "relaxed_in": "r²SCAN", "starting_structure": "a calculated one from the Alexandria database"}, "values": {"unscreened_plasma_energy_of_free_electrons_eV": 2.47, "least_unscreened_plasma_energy_over_polarisations_eV": 1.79, "polarisation_of_plasmon_and_onset": "along a", "lowest_plasmon_eV": 11.81, "interband_onset_eV": null, "reflectance_percent": {"450 nm": 49, "550 nm": 49, "633 nm": 52, "650 nm": 53}, "permittivity_at_633_nm": {"ε1": 2.6, "ε2": 19}, "interband_ε2": {"0.5 eV": 61, "0.75 eV": 50, "1 eV": 37, "1.25 eV": 40, "1.5 eV": 33, "2 eV": 19, "3 eV": 18, "5 eV": 10}, "colour_CIELAB": {"L*": 76, "a*": 2, "b*": 0, "C*": 2}, "sunlight_absorbed_by_an_opaque_piece_percent": 44, "daylight_through_a_10_nm_film_percent": 24, "width_of_hyperbolic_range_eV": 0.0, "absorption_of_a_small_sphere_in_water_um2_per_um3": {"400 to 700 nm": 12, "700 to 1350 nm": 4.4}, "mean_interband_ε2_from_800_to_2500_nm": 44}, "ground_state": {"method": "r²SCAN", "program": "dft", "energy_above_hull_meV_per_atom": 68, "magnetic_order": "none"}, "notes_on_the_results": {"notes": ["The free electrons' plasma energy is 2.47 eV (3.3 along a, 2.0 along b and 1.8 along c). The plasmon is given for light polarised along a, where the crystal conducts best. That polarisation's ε₁ first rises through zero at 0.41 eV, but with an ε₂ of 72 that is too damped to count as a plasmon. The lowest zero that is sharp, or has little loss, is the plasmon at 11.81 eV.", "For light polarised along a, the ε₂ of the transitions between bands is already over 1 at 0.3 eV, the lowest energy that is looked at, so no onset is given. A clear window, in which it stays under 1 just above the plasmon, is looked for only where the plasmon lies under 5 eV.", "At 633 nm, by axis, ε is −6.3 + 21i along a, 8.8 + 18i along b and 5.4 + 19i along c. Depending on the polarisation, it reflects 61% along a, 47% along b and 49% along c, a contrast of 14 points.", "The absorption of a small sphere of it in water has no strong, clear peak between 0.5 and 5 eV, but rises to 49 μm² per μm³ by 5 eV. The sphere's plasmon needs ε₁ near −3.5 and a small ε₂.", "From 3.08 eV to 4.73 eV, ε₁ is negative for one polarisation and positive for another, and that is the widest of several such stretches. But to count as hyperbolic it has to be larger in size than ε₂ in both, and no such range is 0.05 eV wide. Within that stretch it comes nearest at 3.28 eV, where ε is −2.2 + 16i along a, 0.78 + 17i along b and 3.9 + 15i along c."]}, "run_times": {"this_property": ["r²SCAN single point with independent-particle optics (14 atoms, 384 k-points, 192-point k-mesh for the optics, 182 bands, k·p interpolation between the k-points): 2.4 min on 4 vCPUs (AMD EPYC)."]}}